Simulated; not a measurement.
{"formula": "NpOBr", "space_group": "P4/nmm", "property": "band gap", "method": {"name": "HSE06, without phonons or spin–orbit coupling", "program": "dft", "known_error": "We have no test on such magnets, and in our tests on four magnetic dioxides of actinides HSE06 missed the measured gap by 0.3 eV on average."}, "notes": ["Whether the gap is direct is judged in the zone of the magnetic cell, which is twice as large as the crystal's primitive cell and folds its bands.", "Spin–orbit coupling, which is left out, splits a partly filled f shell, and may change this gap markedly.", "The remaining notes are on the crystal's structure and ground state.", "A partly filled 5f shell has several states in r²SCAN, and a calculation can end in one that is up to 0.1 eV per atom above the lowest, with another gap and another ranking of the magnetic orders.", "The ground state's moments on neptunium are the spins alone, without the orbital moments that spin–orbit coupling brings. The real moments on neptunium, and their order, may be quite different, or they may vanish.", "r²SCAN puts the filled 5f levels of neptunium too high and the empty ones too low, so the real gap may be much wider than r²SCAN's, as it was by 1.5 to 2 eV in our tests of three dioxides.", "r²SCAN+rVV10 can choose the wrong magnetic order, or give one to a crystal that really has none."], "caution": "The crystal's structure or ground state is in some doubt; see the notes after the results.", "values": {"band_gap_eV": 2.66, "gap_type": "indirect", "least_direct_gap_eV": 2.86, "band_gap_with_spin_orbit_eV": null}, "structure": {"origin_choice": 2, "cell": {"a": 4.091, "c": 7.086}, "sites": [["Np", "2c", 0.25, 0.25, 0.1604], ["O", "2a", 0.75, 0.25, 0], ["Br", "2c", 0.25, 0.25, 0.6387]], "relaxed_in": "r²SCAN+rVV10", "starting_structure": "a calculated one from the Alexandria database"}, "ground_state": {"method": "r²SCAN+rVV10", "program": "dft", "energy_above_hull_meV_per_atom": 0, "band_gap_eV": 1.34, "band_gap_with_spin_orbit_eV": 1.2, "magnetic_order": "antiferromagnetic", "kind_of_order_is_decided_in_this_method": false}, "notes_on_the_results": {"notes": ["HSE06 with spin–orbit coupling isn't set up here for magnets. The change that the coupling makes in r²SCAN+rVV10 would leave a gap of 2.52 eV, but what it does to this partly filled shell there needn't hold in HSE06.", "The remaining notes are on the crystal's structure and ground state.", "The crystal's relaxation moved far from the starting structure.", "The crystal's strongest bonds, judged by their lengths, formed layers before its relaxation, and now form a three-dimensional network.", "The magnetic order is undecided, since the states that were compared may fill their orbitals differently.", "Relaxing the crystal in its magnetic order failed or led to another order, so its structure is not its own minimum.", "An earlier run with moments ended about 12 meV per atom below the ground state that is given, in a state of the electrons that the final runs didn't find again. So the crystal's energy is probably too high by about that, and the differences between its magnetic orders are in doubt."]}, "run_times": {"this_property": ["HSE06 single point with band energies, with its SCF unconverged, 2 runs (12 atoms, 45 k-points, bands at 11 k-points, spin-polarised): 82 s to 2.6 min each on 16 vCPUs (Intel Xeon).", "PBEsol+U single point, 2 runs (12 atoms, 12 k-points, spin-polarised): 16 to 29 s each on 4 vCPUs (Intel Xeon).", "PBEsol+U search for the lowest filling of the orbitals (12 atoms, 12 k-points, spin-polarised, light settings): 2.5 min on 4 vCPUs (Intel Xeon).", "HSE06 single point with band energies (12 atoms, 45 k-points, bands at 11 k-points, spin-polarised): 17 min on 16 vCPUs (Intel Xeon).", "Together these used 5.7 vCPU-hours."]}}